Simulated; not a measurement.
{"material": "amorphous La₅₀Hf₂₈Nb₂₂ oxide", "nominal_atomic_percent": {"Hf": 9.79, "La": 17.48, "Nb": 7.69, "O": 65.03}, "how_its_cells_were_made": "The learned potential PET-MAD-S 1.6 cooled 6 melts of about 102 atoms (starting temperature 4000 to 4500 K) at 88 to 300 K/ps, with its pressure corrected to DFT's, to 45% of their starting temperature, and then to 300 K in a few ps. VASP, in r²SCAN+rVV10 without spin, then relaxed each glass's atoms and volume at 0 K. Springs kept the hot anions from pairing. So fast a quench leaves more disorder than a real glass has, and the composition may really crystallise or unmix.", "cell": "Number 1 of 6. One cell's values scatter about the glass's.", "atoms_in_the_cell": {"Hf": 10, "La": 18, "Nb": 8, "O": 67}, "structure": {"method": "A learned potential's quench, last relaxed in r²SCAN+rVV10 by our DFT code.", "cubic_cell_side_angstrom": 11.563, "positions_angstrom": {"Hf": [[2.76, 4.55, 5.81], [4.15, 9.07, 9.26], [5.83, 3.15, 7.19], [11.25, 3.63, 6.0], [8.76, 7.83, 3.9], [8.64, 5.68, 7.27], [0.27, 6.81, 5.54], [10.38, 1.39, 2.86], [9.12, 2.58, 8.5], [9.68, 0.21, 10.74]], "La": [[4.41, 9.8, 4.07], [11.05, 4.85, 2.18], [6.58, 0.11, 9.43], [8.21, 3.09, 4.39], [5.7, 6.1, 4.75], [6.58, 5.96, 9.92], [0.85, 0.92, 8.52], [9.75, 10.88, 5.52], [1.74, 1.09, 4.35], [3.78, 0.05, 0.81], [4.98, 8.26, 0.92], [0.69, 9.77, 2.34], [6.84, 2.77, 0.5], [10.3, 8.59, 8.19], [3.4, 4.83, 0.32], [0.22, 4.88, 9.16], [7.74, 10.89, 2.26], [9.45, 8.29, 0.14]], "Nb": [[1.01, 2.12, 0.55], [7.25, 5.95, 1.69], [6.67, 9.59, 6.47], [3.77, 2.24, 9.74], [1.73, 9.89, 6.5], [5.01, 2.62, 3.38], [2.4, 6.78, 2.96], [1.34, 7.57, 10.93]], "O": [[2.24, 3.08, 9.11], [4.17, 7.42, 3.31], [6.03, 2.92, 5.23], [1.05, 5.12, 6.82], [10.34, 9.93, 10.28], [11.53, 10.48, 7.2], [6.83, 7.4, 3.03], [2.89, 0.56, 9.9], [7.27, 7.51, 0.29], [2.68, 7.16, 0.97], [9.19, 3.75, 6.48], [2.37, 6.35, 4.96], [8.76, 0.72, 3.9], [7.93, 10.86, 11.28], [4.77, 1.76, 8.2], [1.99, 0.27, 6.52], [5.86, 9.68, 8.27], [10.5, 6.38, 7.12], [2.81, 2.43, 0.18], [2.97, 9.67, 2.05], [4.31, 4.51, 6.93], [5.85, 11.0, 5.73], [11.26, 7.19, 9.96], [9.35, 9.13, 2.35], [8.04, 6.35, 5.37], [2.01, 5.07, 2.44], [8.41, 9.98, 7.25], [3.95, 1.06, 3.45], [1.63, 2.95, 5.6], [6.82, 4.79, 7.76], [7.87, 9.5, 4.65], [0.44, 3.94, 0.14], [2.06, 9.88, 4.65], [10.34, 8.26, 5.12], [4.78, 10.09, 10.8], [0.72, 7.47, 3.41], [0.96, 8.14, 6.88], [7.81, 4.87, 0.21], [0.51, 2.53, 2.42], [5.56, 10.3, 2.15], [2.19, 8.97, 10.09], [9.93, 0.36, 1.23], [11.38, 11.36, 3.78], [11.19, 2.86, 7.91], [3.98, 4.1, 4.19], [9.43, 3.14, 2.42], [4.93, 3.85, 10.28], [10.75, 2.08, 4.88], [3.26, 9.53, 7.45], [1.46, 0.39, 1.41], [8.22, 7.15, 8.59], [4.73, 7.39, 10.01], [8.35, 1.89, 10.36], [5.4, 5.88, 0.98], [5.6, 8.22, 5.74], [6.64, 1.81, 2.72], [9.93, 0.7, 8.72], [5.35, 1.3, 10.96], [7.4, 1.92, 7.71], [11.04, 5.09, 4.57], [2.01, 5.95, 10.28], [4.71, 3.2, 1.68], [9.15, 6.4, 2.27], [11.53, 1.32, 10.78], [0.16, 8.01, 0.81], [6.79, 4.63, 3.02], [9.34, 4.51, 9.05]]}}, "density": {"method": "The volume that VASP's r²SCAN+rVV10 gave after the learned potential's quench.", "known_error": "It was 4% from the measured density (root mean square) in 45 oxide glasses and dense films.", "g_per_cm3": 6.55}, "thermal_conductivity": {"method": "Calculated by the harmonic theory of Allen and Feldman, in r²SCAN+rVV10 without spin, by our plane-wave PAW DFT code. That relaxed the cell's atoms again at its volume, to 0.003 eV/Å, and found its force constants by perturbation theory, at 500 eV and Γ. They were interpolated to 4×4×4 wavevectors, with the long-ranged forces of the Born charges. A mode's diffusivity sums its couplings to the others by the heat flux, and we gave that sum's delta function a Gaussian's standard deviation of 0.93 meV, which is four spacings of the lower half of the modes. The modes have Bose–Einstein statistics, and the structure is frozen at every temperature. Anharmonicity, the long free paths of sound waves, any electrons' heat and a film's interfaces are left out.", "known_error": "It usually reads low, and it failed its check on films. For about 55 bulk oxide glasses at room temperature, it gave a median 0.8 of the measured value, and 0.65 to 1.1 for eight in ten. About a quarter of those were measured as diffusivities, which we multiplied by our own heat capacities. For 19 oxide and nitride films the median was 0.8 too, but that range was 0.5 to 1.6, and it predicted the changes between one laboratory's films no better than assuming none. In–Zn and In–Ga–Zn oxides read 0.45 to 0.75, and no oxide of Hf or Zr could be checked. Other temperatures are nearly unchecked, and the cold values can be much lower still, as Si₃N₄'s was at 100 K.", "cautions": ["Some of these results are doubtful; see the notes after them."], "at_300_k_w_per_m_k": 0.691, "along_x_y_and_z_at_300_k_w_per_m_k": [0.734, 0.656, 0.683], "by_temperature_w_per_m_k": {"100 K": 0.378, "150 K": 0.499, "200 K": 0.586, "250 K": 0.647, "300 K": 0.691, "400 K": 0.745, "500 K": 0.774, "600 K": 0.792}, "notes_on_the_results": {"cautions": ["In this cell, some interpolated modes away from Γ are imaginary, and are left out."]}}, "dielectric_response": {"method": "Perturbation theory in r²SCAN+rVV10 by our DFT code, on a shifted 2×2×2 mesh, with the ions' part from the harmonic modes at Γ. One soft mode can dominate that part in a cell.", "known_error": "These weren't themselves checked against measurements. In 356 oxide cells both constants were a median 2% above those of a method in VASP, whose static constant erred by about 25% against measured oxides. That one was 1.6 to 1.8 times too high for five of nine films with much La or Zr, and only 0.4 to 0.6 of the four highest measured constants, those of Nb₂O₅, SrTa₂O₆, LaLuO₃ and a bismuth borate.", "electronic_dielectric_constant": 4.22, "static_dielectric_constant": 24.2, "mean_born_charges_e": {"Hf": 4.88, "La": 4.22, "Nb": 5.38, "O": -2.51}}, "notes_on_the_results": {"remarks": ["1 of the 6 melts showed Bragg peaks at first, and ended amorphous only when cooled again, faster."]}, "run_times": ["r²SCAN+rVV10 relaxation, perturbation theory with a field and Allen–Feldman sums in our DFT code (103 atoms): 843 s on 16 vCPUs (AMD EPYC)."]}